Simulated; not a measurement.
{"formula": "CdInAsS", "space_group": "R3m", "property": "effective masses", "method": {"name": "r²SCAN+rVV10 without spin–orbit coupling or phonons, as the bare bands' conductivity masses, averaged over each edge's carriers at 300 K", "program": "The DFT code and BoltzTraP2 26.3.1", "known_error": "In our tests against HSE06 with spin–orbit coupling, r²SCAN's mean masses were 8% off for the electrons of 12 semiconductors and 13% off for the holes of nine, which were mostly too light."}, "notes": ["A carrier's mass is the harmonic mean over directions.", "The distance to the next band is the least at one k-point, among the states within 0.1 eV of the edge.", "Spin–orbit coupling on its heavy atoms can change the masses markedly.", "Spin–orbit coupling splits a degenerate valence top, and can make the holes' density-of-states mass lighter."], "caution": "The crystal's structure or ground state is in some doubt; see the notes after the results.", "values": {"electron_mass_mₑ": 0.072, "electron_masses_by_direction_mₑ": {"in the ab plane": 0.065, "along c": 0.094}, "electron_density_of_states_mass_mₑ": 0.067, "effective_density_of_conduction_states_at_300_K_per_cm3": 4.3e+17, "conduction_bottom_at": "Γ", "distance_to_the_next_conduction_band_eV": 1.31, "hole_mass_mₑ": 0.45, "hole_masses_by_direction_mₑ": {"in the ab plane": 0.32, "along c": 2.4}, "hole_density_of_states_mass_mₑ": 1.1, "effective_density_of_valence_states_at_300_K_per_cm3": 2.8e+19, "valence_top_at": "Γ", "distance_to_the_next_valence_band_eV": 0.0}, "structure": {"cell": {"a": 4.231, "c": 20.632}, "sites": [["Cd", "3a", 0, 0, 0], ["In", "3a", 0, 0, 0.4982], ["As", "3a", 0, 0, 0.8734], ["S", "3a", 0, 0, 0.3755]], "relaxed_in": "r²SCAN+rVV10", "starting_structure": "a calculated one, made by putting other elements into a structure from the Materials Project or the Crystallography Open Database and relaxing it with the learned potential PET-OMat"}, "ground_state": {"method": "r²SCAN+rVV10", "program": "dft", "energy_above_hull_meV_per_atom": 20, "magnetic_order": "none"}, "notes_on_the_results": {"notes": ["Two bands meet at the valence top.", "The remaining notes are on the crystal's structure and ground state.", "At its size, the gap in r²SCAN+rVV10 is typically 20 to 40% too narrow, by our tests, and can be under half the real one."]}, "run_times": {"this_property": ["r²SCAN+rVV10 single point with band energies, 6 runs (4 atoms, 242 k-points): from 7 s (bands at 58 k-points) to 21 s (bands at 320 k-points) on 4 vCPUs (AMD EPYC), summing to 83 s.", "BoltzTraP2, band interpolation and Boltzmann transport (4 atoms, 4 bands, 545 irreducible k-points): 32 s on 4 vCPUs (AMD EPYC).", "Together these used 7.7 vCPU-minutes."]}}